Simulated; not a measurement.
{"step": "cyclo[CH2CH2CH2CH2CHCH]* → cyclo[CH2CH2CH2CHCHCH]* + H*", "face": "tetragonal WSi₂(112)", "about": "Part of a network of reactions for the thermal atomic layer deposition of WSi2 on itself. The slab was cut from the crystal at rev-vdW-DF2's lattice (a = 3.226, c = 7.858 Å), and is 8.4 Å thick, with its lowest 57% of atoms held and Si outermost. In rev-vdW-DF2 it had the lowest surface energy of 19 endings of 9 low-index faces that aren't polar, each in its smallest cell, at chemical potentials midway between those of the film's equilibria with its two neighbouring solids. In rev-vdW-DF2's tests of this slab with Cl, CO and an adatom, a finer k-mesh than the energies' moved an energy of adsorption by up to 0.005 eV (0.3%), a wider cell (where the site was the same) by 0.04 eV (2.4%), and more held layers by 0.09 eV (5.5%), where the percentages are of those energies' mean size. Its outer atoms shift off their symmetric places, in patterns that lie within 0.02 eV a cell of one another. The film is taken to be this form of the crystal, though it may grow in another, or be amorphous.", "method": "Plane-wave PAW DFT in our DFT code. rev-vdW-DF2 made the structures and vibrations, from starts that learned potentials proposed, and r²SCAN+rVV10, optB88-vdW and RPBE are single points on those structures. optB88-vdW is close kin to rev-vdW-DF2, so their agreement shows little, and RPBE has no dispersion, so it binds large fragments too weakly. A star marks what is adsorbed. Each fragment is alone in its cell on a clean face, where a film that grows is crowded and rough. Energies are electronic, with no zero-point energy unless they say so. The slab is W24Si60, with its lowest 48 atoms held, in a cell of 1.24 nm² by 27.5 Å, with a dipole correction. Its k-mesh is 2×2 shifted for structures and 3×3 for energies, which are extrapolated from a Gaussian smearing of 0.2 eV. Each energy had a search for lower electronic states. rev-vdW-DF2's also tested for a magnet, and the other methods have spin only where it found one. Wavenumbers are with the slab held still, so by the reduced mass the stretch of a bond to one of its atoms is too low, by up to about half where that atom is much the lighter. Reactants and products are each at their lowest found, and apart, from runs that aren't among those timed here. Free molecules and solids were relaxed in rev-vdW-DF2 too, in cells and meshes of their own, and each method has one cutoff for them and the slab. Atoms count as bonded within 1.22 times the sum of their covalent radii plus 0.1 Å, and hollows of different stacking aren't told apart.", "search": "The learned potential PET-MAD began 18 scans and 40 guesses with the bonds half made, and refined the lowest, which it also tried at 24 other places. Another learned potential climbed from 32 copies of the lowest tops. DFT tried 4 of the lowest paths, and a lower one may exist. Moves between sites and conformers are taken to be faster than the step. One calculator jumped between all these structures, which is the likely cause of any warning on its trajectory's energy.", "known_errors": ["Against 15 barriers of small molecules on Ru, Rh, Ir and NiAl, derived from measurements (three are those of functionals that match molecular beams, one of them RPBE), the mean absolute error was 0.41 eV (46% of the mean size) in rev-vdW-DF2, 0.50 (55%) in r²SCAN+rVV10, 0.35 (39%) in optB88-vdW and 0.16 (18%) in RPBE. On average rev-vdW-DF2 put the 7 from the gas 0.56 eV (77%) too low, the 5 splittings on the surface 0.29 eV (31%) too low and the 3 recombinations 0.28 eV (22%) too high. In rev-vdW-DF2, 29 differences between them of over 0.2 eV (0.87 on average) were 58% off, and 86% had the right sign. So rev-vdW-DF2 missed our pass mark (0.2 eV and 25%, with differences under 50% off and 85% right in sign). RPBE met it. Trends between faces are barely tested. No measured case had a halogen, a precursor or a large ligand, or was on Mo or a silicide.", "A random 162 steps were searched again on PET-MAD alone, about three times as hard and from another seed. In rev-vdW-DF2 its top was over 0.1 eV lower (about 14% of a typical barrier) in 24, and that much higher in 11. Only 10 of the lower ones were converged saddles that lead to the products, and those were at most 0.5 eV lower.", "As a test of the program alone, VASP made r²SCAN+rVV10 single points on the same structures for 1099 steps of smaller fragments without spin. Its barriers differed from our DFT code's by a mean 0.004 eV (0.6% of their mean size), and by at most 0.03."], "outcome": "The top is a saddle that was converged on DFT's forces, with a negative curvature along its mode. DFT relaxations from its two sides gave the structures before and after it. Those could stop at 0.05 eV/Å, so either may be a shelf and no true minimum.", "top_above_the_reactants_eV": {"rev-vdW-DF2": 0.64, "r²SCAN+rVV10": 0.77, "optB88-vdW": 0.64, "RPBE": 0.65, "range": "0.13 eV, 19% of their mean size (0.13 eV without RPBE)"}, "top_above_the_free_molecule_eV": {"rev-vdW-DF2": -0.73, "r²SCAN+rVV10": -0.79, "optB88-vdW": -0.73, "RPBE": 0.31, "range": "1.10 eV, 172% of their mean size (0.06 eV without RPBE)", "signs": "differ, but only by RPBE's"}, "reaction_energy_eV": {"rev-vdW-DF2": -0.12, "r²SCAN+rVV10": -0.09, "optB88-vdW": -0.19, "RPBE": -0.16, "range": "0.10 eV, 71% of their mean size (0.10 eV without RPBE)", "signs": "agree"}, "rates": {"about": "By transition-state theory, at kT/h over the highest in free energy of the top and the two sides, with no tunnelling, diffusion or count of equivalent paths. Where two fragments meet, a constant is per site, and is to be multiplied by both coverages. The adsorbate's atoms vibrate harmonically on a rigid slab, with imaginary modes and those under 50 cm⁻¹ raised to that, which understates the entropy of what is loosely bound.", "°C": [200, 300, 400], "forward": {"rev-vdW-DF2_zero_point_change_to_the_top_eV": -0.18, "rev-vdW-DF2_prefactor_over_the_top_at_300_°C_per_s": "1.2e+13", "log10_rate_constant_per_s": {"rev-vdW-DF2": [8.2, 9.1, 9.8], "r²SCAN+rVV10": [6.7, 7.9, 8.8], "optB88-vdW": [8.1, 9.1, 9.7], "RPBE": [8.0, 8.9, 9.6], "range": [1.5, 1.2, 1.0], "range_without_RPBE": [1.5, 1.2, 1.0]}}, "backward": {"rev-vdW-DF2_zero_point_change_to_the_top_eV": -0.05, "rev-vdW-DF2_prefactor_over_the_top_at_300_°C_per_s": "1.5e+12", "log10_rate_constant_per_s": {"rev-vdW-DF2": [4.7, 6.0, 7.0], "r²SCAN+rVV10": [3.6, 5.1, 6.1], "optB88-vdW": [3.9, 5.4, 6.4], "RPBE": [4.0, 5.5, 6.5], "range": [1.1, 0.9, 0.9], "range_without_RPBE": [1.1, 0.9, 0.9]}}, "from_the_gas": {"about": "Of an ideal gas that is trapped at every collision, and then either leaves or takes this step, on 15 sites a nm².", "collisions_per_site_and_s_at_10_Pa": [8900.0, 8100.0, 7500.0], "log10_chance_per_collision": {"rev-vdW-DF2": [0.0, 0.0, 0.0], "r²SCAN+rVV10": [0.0, 0.0, 0.0], "optB88-vdW": [0.0, 0.0, 0.0], "RPBE": [-7.2, -6.7, -6.3], "range": [7.2, 6.7, 6.3], "range_without_RPBE": [0.0, 0.0, 0.0]}}}, "in_rev-vdW-DF2": {"apart": {"cyclo[CH2CH2CH2CH2CHCH]*": "C to 1 Si (×2)", "cyclo[CH2CH2CH2CHCHCH]*": "C to 1 Si", "H*": "H to 1 Si"}, "along_the_path": {"before": {"eV_against_the_top_on_the_structures_mesh": -0.3, "parting_C14–H16_Å": 1.13, "bonded": "C to 1 Si (×2)"}, "top": {"eV_against_the_top_on_the_structures_mesh": 0.0, "parting_C14–H16_Å": 1.32, "bonded": "C to 1 Si; H to 1 Si"}, "after": {"eV_against_the_top_on_the_structures_mesh": -0.69, "parting_C14–H16_Å": 3.06, "bonded": "C to 1 Si; H to 1 Si"}}, "at_the_top": {"bonds_to_the_slab_Å": {"C3–Si(s)": [1.99], "H16–Si(s)": [1.79]}, "own_bonds_Å": {"C1–C3": 1.48, "C3–C5": 1.54, "C5–C8": 1.53, "C8–C11": 1.53, "C1–C14": 1.42, "C11–C14": 1.52, "C14–H16": 1.32}, "bader_charge_e": -0.6, "bader_charges_e": {"C1": -0.1, "C3": -0.52, "C5": 0.05, "C8": 0.04, "C11": 0.05, "C14": -0.04}, "work_function_eV": {"clean": 4.63, "with_it": 4.08}, "largest_move_of_a_slab_atom_Å": 0.39, "wavenumbers_cm-1": "454i 67 75 133 140 207 226 323 405 439 491 534 659 732 799 813 864 864 890 962 995 1040 1048 1060 1095 1120 1149 1193 1242 1275 1288 1302 1321 1327 1356 1417 1423 1435 1475 2880 2906 2919 2922 2948 2961 2966 2988 3058", "structure_Å": "C1 0.00 0.00 2.24; H2 -0.68 -0.84 2.09; C3 1.44 -0.26 2.07; H4 1.67 -1.31 2.34; C5 2.36 0.72 2.81; H6 3.38 0.70 2.38; H7 2.46 0.39 3.86; C8 1.80 2.14 2.79; H9 2.48 2.83 3.32; H10 1.75 2.50 1.75; C11 0.41 2.20 3.41; H12 0.46 1.91 4.47; H13 0.00 3.22 3.37; C14 -0.53 1.24 2.69; H15 -1.54 1.15 3.12; H16 -0.90 1.99 1.66; Si(s) 1.80 -0.32 0.11; Si(s) -1.21 2.72 0.06"}}, "notes": ["No barrier was sought between the gas and its adsorbed state."], "run_times": ["a search for a fragment's poses with the learned potential PET-MAD (100 atoms): 710 s on 16 vCPUs (Intel Xeon).", "a search for a step's saddles with the learned potential PET-MAD (100 atoms): 1,210 s on 16 vCPUs (Intel Xeon).", "rev-vdW-DF2 search for a saddle and its ends in our DFT code, with the learned potential PET-MAD choosing the steps, 2 runs (100 atoms): 446 to 736 s each on 16 vCPUs (AMD EPYC).", "rev-vdW-DF2 relaxation of a slab in our DFT code (84 atoms): 26 s on 16 vCPUs (AMD EPYC).", "rev-vdW-DF2 single point on a slab in our DFT code, with a search for lower electronic states, 3 runs (84 to 100 atoms): 15 to 345 s each on 16 vCPUs (AMD EPYC, Intel Xeon).", "r²SCAN+rVV10 single point on a slab in our DFT code, with a search for lower electronic states, 2 runs (84 to 100 atoms): 90 to 118 s each on 16 vCPUs (AMD EPYC).", "optB88-vdW single point on a slab in our DFT code, with a search for lower electronic states, 2 runs (84 to 100 atoms): 30 to 66 s each on 16 vCPUs (AMD EPYC, Intel Xeon).", "RPBE single point on a slab in our DFT code, with a search for lower electronic states, 2 runs (84 to 100 atoms): 39 s each on 16 vCPUs (AMD EPYC, Intel Xeon).", "searches for saddles and their ends with a learned potential, and not DFT (100 atoms): 15 s on one shared H100.", "rev-vdW-DF2 force constants of an adsorbate by finite differences in our DFT code, 3 runs (100 atoms): 358 to 3,801 s each on 16 vCPUs (AMD EPYC, Intel Xeon)."]}